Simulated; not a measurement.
{"formula": "SrCu2(TeO3)2Cl2", "space_group": "P2_1", "property": "electric field gradients and quadrupole couplings", "method": {"name": "r²SCAN+U (U = 3 eV on Cu)", "program": "dft", "known_error": "In our tests on 74 crystals, none a known magnet or with a U, 83 quadrupole couplings lay typically 10% from the measured ones, but small ones can be far off, and in four salts with nearly degenerate d orbitals Fe's Mössbauer splittings were mostly 1.6 to 3 times too large."}, "notes": ["The gradients are for atoms at rest. Vzz is the tensor's principal value of largest size. A coupling is the size of eQVzz/h, for the isotope's tabulated quadrupole moment Q (Stone, IAEA, INDC(NDS)-0833, 2021). A site's number counts its element's sites in the structure's order.", "Spin–orbit coupling is left out, which can move the gradients at and beside Te. In our tests it moved some heavy elements' by next to nothing, and Bi's in Bi₂Se₃ by over half.", "The gradients are those of the magnetic state, whose order, uneven filling of the orbitals or slight distortion can give a site a gradient or an asymmetry that the structure's symmetry forbids. Where it makes a site's atoms differ, the largest is given. An NQR line leaves out the hyperfine field of that order, which would split it.", "The remaining notes are on the crystal's structure and ground state.", "In our tests on ten oxides and oxychlorides of divalent Cu, the gap in r²SCAN with a U missed measured ones by 0.4 eV on average, and was from 1.0 too narrow to 0.4 too wide.", "r²SCAN+U can choose the wrong magnetic order, or give one to a crystal that really has none."], "caution": "Some of these results are doubtful; see the notes after them.", "values": {"sites": {"Sr": {"Vzz_1e21_V_per_m2": -6.95, "asymmetry": 0.41, "isotope": "87Sr", "quadrupole_coupling_size_MHz": 51.3, "highest_NQR_line_MHz": 8.43}, "Cu1": {"Vzz_1e21_V_per_m2": -14.0, "asymmetry": 0.28, "Vzz_axis": "at 81° to its shortest bond (to O)", "isotope": "63Cu", "quadrupole_coupling_size_MHz": 74.2, "highest_NQR_line_MHz": 37.6}, "Cu2": {"Vzz_1e21_V_per_m2": -11.6, "asymmetry": 0.28, "Vzz_axis": "at 83° to its shortest bond (to O)", "isotope": "63Cu", "quadrupole_coupling_size_MHz": 61.8, "highest_NQR_line_MHz": 31.3}, "Te1": {"Vzz_1e21_V_per_m2": -45.8, "asymmetry": 0.06}, "Te2": {"Vzz_1e21_V_per_m2": -49.3, "asymmetry": 0.07}, "Cl1": {"Vzz_1e21_V_per_m2": -2.58, "asymmetry": 0.41, "isotope": "35Cl", "quadrupole_coupling_size_MHz": 5.09, "highest_NQR_line_MHz": 2.62}, "Cl2": {"Vzz_1e21_V_per_m2": 9.27, "asymmetry": 0.39, "isotope": "35Cl", "quadrupole_coupling_size_MHz": 18.3, "highest_NQR_line_MHz": 9.38}, "O1": {"Vzz_1e21_V_per_m2": 11.0, "asymmetry": 0.71, "isotope": "17O", "quadrupole_coupling_size_MHz": 6.81, "highest_NQR_line_MHz": 1.89}, "O2": {"Vzz_1e21_V_per_m2": 10.1, "asymmetry": 0.64, "isotope": "17O", "quadrupole_coupling_size_MHz": 6.28, "highest_NQR_line_MHz": 1.76}, "O3": {"Vzz_1e21_V_per_m2": 10.0, "asymmetry": 0.74, "isotope": "17O", "quadrupole_coupling_size_MHz": 6.21, "highest_NQR_line_MHz": 1.71}, "O4": {"Vzz_1e21_V_per_m2": 9.43, "asymmetry": 0.65, "isotope": "17O", "quadrupole_coupling_size_MHz": 5.83, "highest_NQR_line_MHz": 1.63}, "O5": {"Vzz_1e21_V_per_m2": -9.79, "asymmetry": 0.92, "isotope": "17O", "quadrupole_coupling_size_MHz": 6.06, "highest_NQR_line_MHz": 1.62}, "O6": {"Vzz_1e21_V_per_m2": 8.27, "asymmetry": 1.0, "isotope": "17O", "quadrupole_coupling_size_MHz": 5.12, "highest_NQR_line_MHz": 1.35}}}, "structure": {"cell": {"a": 7.235, "b": 7.301, "c": 8.277, "beta": 96.76}, "sites": [["Sr", "2a", 0.126, 0, 0.0626], ["Cu", "2a", 0.318, 0.9883, 0.585], ["Cu", "2a", 0.3604, 0.5044, 0.0879], ["Te", "2a", 0.1306, 0.639, 0.3845], ["Te", "2a", 0.3532, 0.3652, 0.7678], ["Cl", "2a", 0.1018, 0.7539, 0.7674], ["Cl", "2a", 0.4477, 0.2699, 0.3759], ["O", "2a", 0.1281, 0.1748, 0.6236], ["O", "2a", 0.1417, 0.6235, 0.1581], ["O", "2a", 0.1922, 0.889, 0.386], ["O", "2a", 0.2018, 0.3385, 0.9405], ["O", "2a", 0.46, 0.1266, 0.7573], ["O", "2a", 0.4613, 0.9434, 0.0635]], "relaxed_in": "r²SCAN+U (U = 3 eV on Cu)", "starting_structure": "a calculated one from the Materials Project"}, "ground_state": {"method": "r²SCAN+U", "program": "dft", "energy_above_hull_meV_per_atom": 0, "magnetic_order": "ferrimagnetic"}, "notes_on_the_results": {"notes": ["By Löwdin's projections, Cu1's d orbitals hold 9.29 electrons, and dxy + dx²−y² − (dxz + dyz)/2 − dz² is −0.63, with z along the axis of Vzz; Cu2's d orbitals hold 9.28 electrons, and dxy + dx²−y² − (dxz + dyz)/2 − dz² is −0.63, with z along the axis of Vzz. These counts move charge from anions to cations, so they compare only between sites with like neighbours, and to about 0.03 electron. A positive imbalance makes Vzz more positive, but uneven p orbitals, which aren't counted, often outweigh it.", "Where the asymmetry is near 1, Vzz's sign and axis say little.", "The remaining notes are on the crystal's structure and ground state.", "Its opposed Cu moments are equal, as in an antiferromagnet, and it counts as ferrimagnetic only because no symmetry relates their sites.", "The electrons with a U may settle in several states, and this is the lowest that a search found in this cell."]}, "run_times": {"this_property": ["r²SCAN+U single point with electric field gradients (26 atoms, 96 k-points, spin-polarised): 89 s on 16 vCPUs (AMD EPYC).", "r²SCAN+U single point (26 atoms, 96 k-points, spin-polarised): 2.0 min on 16 vCPUs (AMD EPYC).", "Together these used 56 vCPU-minutes."]}}